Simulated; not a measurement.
{"formula": "NaLiInF5", "space_group": "C2/c", "property": "effective masses", "method": {"name": "r²SCAN without spin–orbit coupling or phonons, as the bare bands' conductivity masses, averaged over each edge's carriers at 300 K", "program": "The DFT code and BoltzTraP2 26.3.1", "known_error": "We have no test on bands as narrow as its holes', whose masses depend strongly on the functional, and whose real carriers often hop as small polarons, while in our tests the electrons' masses of 12 semiconductors were 8% off HSE06's."}, "notes": ["A carrier's mass is the harmonic mean over directions.", "The distance to the next band is the least at one k-point, among the states within 0.1 eV of the edge.", "Values are capped at 50 mₑ. A heavier mass is only rough, and the interpolation's noise can make it far too light.", "Coordinates of k are in the reciprocal axes of the conventional cell.", "The remaining notes are on the crystal's structure and ground state.", "The gap of a halide in r²SCAN is typically 25 to 35% too narrow, by our tests."], "values": {"electron_mass_mₑ": 0.67, "electron_masses_by_direction_mₑ": {"at 8° from c": 0.63, "at 8° from the normal to the bc plane": 0.68, "along b": 0.71}, "electron_density_of_states_mass_mₑ": 0.66, "effective_density_of_conduction_states_at_300_K_per_cm3": 1.4e+19, "conduction_bottom_at": "Γ", "distance_to_the_next_conduction_band_eV": 2.38, "hole_mass_mₑ": 8.1, "hole_masses_by_direction_mₑ": {"along a": 3.5, "along b": 14, "normal to the ab plane": "over 50"}, "hole_density_of_states_mass_mₑ": 14, "effective_density_of_valence_states_at_300_K_per_cm3": 1.4e+21, "valence_top_at": "zone-boundary point k = (0.5, 0.5, 0)", "distance_to_the_next_valence_band_eV": 0.0}, "structure": {"cell": {"a": 6.659, "b": 9.284, "c": 7.627, "beta": 112.78}, "sites": [["Na", "4e", 0, 0.3524, 0.25], ["Li", "4e", 0, 0.6866, 0.25], ["In", "4a", 0, 0, 0], ["F", "4e", 0, 0.099, 0.25], ["F", "8f", 0.13, 0.1901, 0.6369], ["F", "8f", 0.1804, 0.4399, 0.9279]], "relaxed_in": "r²SCAN", "starting_structure": "a calculated one from the Alexandria database"}, "ground_state": {"method": "r²SCAN", "program": "dft", "energy_above_hull_meV_per_atom": 24, "magnetic_order": "none"}, "notes_on_the_results": {"notes": ["Holes, whose edge lies at the zone-boundary point k = (0.5, 0.5, 0): 3.49 mₑ along a, 14.5 along b and 79 normal to the ab plane, with a harmonic mean of 8.15. Their density-of-states mass, with all bands and valleys, is 14.4 mₑ. At the edge's own wavevector, the next band lies 0.11 eV lower. Among the states within 0.1 eV of the edge, that vertical distance falls to zero."]}, "run_times": {"this_property": ["r²SCAN single point with band energies, 5 runs (16 atoms, 45 k-points): from 8 s (bands at 137 k-points) to 23 s (bands at 320 k-points) on 16 vCPUs (Intel Xeon), summing to 83 s.", "BoltzTraP2, band interpolation and Boltzmann transport (16 atoms, 10 bands, 488 irreducible k-points): 8 s on 4 vCPUs (Intel Xeon).", "Together these used 23 vCPU-minutes."]}}